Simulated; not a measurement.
{"formula": "EuNi9Si2", "space_group": "I4_1/amd", "property": "electric field gradients and quadrupole couplings", "method": {"name": "r²SCAN", "program": "our DFT code", "known_error": "In our tests on 74 crystals, none a known magnet or with a U, 83 quadrupole couplings lay typically 10% from the measured ones, but small ones can be far off, and in four salts with nearly degenerate d orbitals Fe's Mössbauer splittings were mostly 1.6 to 3 times too large."}, "notes": ["The gradients are for atoms at rest. Vzz is the tensor's principal value of largest size. A coupling is the size of eQVzz/h, for the isotope's tabulated quadrupole moment Q (Stone, IAEA, INDC(NDS)-0833, 2021). A site's number counts its element's sites in the structure's order.", "Spin–orbit coupling is left out, which can move the gradients at and beside Eu. In our tests it moved some heavy elements' by next to nothing, and Bi's in Bi₂Se₃ by over half.", "We haven't compared a gradient at Eu with measurement, so the known error doesn't cover it.", "The gradients are those of the magnetic state, whose order, uneven filling of the orbitals or slight distortion can give a site a gradient or an asymmetry that the structure's symmetry forbids. Where it makes a site's atoms differ, the largest is given. An NQR line leaves out the hyperfine field of that order, which would split it.", "The remaining notes are on the crystal's structure and ground state.", "r²SCAN puts Eu's filled 4f levels too high, which narrows the gap of a compound of divalent Eu or closes it, and its volume can be 5% too small. It also binds trivalent Eu too weakly, by about 0.6 eV for each Eu atom beyond its usual error, in our test against measurement.", "r²SCAN can choose the wrong magnetic order in a metal."], "caution": "Some of these results are doubtful; see the notes after them.", "structure": {"origin_choice": 2, "cell": {"a": 9.721, "c": 6.156}, "sites": [["Eu", "4a", 0, 0.75, 0.125], ["Ni", "4b", 0, 0.25, 0.375], ["Ni", "32i", 0.1248, 0.0465, 0.1883], ["Si", "8d", 0, 0, 0.5]], "relaxed_in": "r²SCAN", "starting_structure": "a calculated one from the Materials Project"}, "values": {"sites": {"Eu": {"Vzz_1e21_V_per_m2": 1.98, "asymmetry": 0.0, "Vzz_axis": "along c (towards a neighbouring Ni)", "isotope": "151Eu", "quadrupole_coupling_size_MHz": 43.3, "highest_NQR_line_MHz": 13.0}, "Ni1": {"Vzz_1e21_V_per_m2": 1.05, "asymmetry": 0.0, "isotope": "61Ni", "quadrupole_coupling_size_MHz": 4.13, "highest_NQR_line_MHz": 2.06}, "Ni2": {"Vzz_1e21_V_per_m2": -2.17, "asymmetry": 0.75, "isotope": "61Ni", "quadrupole_coupling_size_MHz": 8.48, "highest_NQR_line_MHz": 4.62}, "Si": {"Vzz_1e21_V_per_m2": 2.64, "asymmetry": 0.07}}}, "ground_state": {"method": "r²SCAN", "program": "our DFT code", "energy_above_hull_meV_per_atom": 0, "magnetic_order": "ferromagnetic", "kind_of_order_is_decided_in_this_method": false}, "notes_on_the_results": {"notes": ["The gradient at Ni1 and Ni2 is less sure than the known error says. In our repeats of gradients over 0.3 × 10²¹ V/m² that passed our other checks, our DFT code's and VASP's sizes differed by over a quarter at 17 of 48 sites of Ni and 12 of 44 of Ir, against 4% of all others.", "At Ni1, Ni2 and Si, a coarser mesh of k-points may change the gradient by up to a quarter, or by 0.04 × 10²¹ V/m² where it is small.", "The remaining notes are on the crystal's structure and ground state.", "The magnetic order is undecided, since the lowest states are too close to rank with confidence."]}, "run_times": {"this_property": ["Our DFT code, r²SCAN single point with electric field gradients (24 atoms, 768 k-points, spin-polarised): 15 min on 32 vCPUs (Intel Xeon).", "Our DFT code, r²SCAN single point with electric field gradients (24 atoms, 320 k-points, spin-polarised): 3.5 min on 16 vCPUs (Intel Xeon).", "Together these used 9.0 vCPU-hours."]}}